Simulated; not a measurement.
{"formula": "C18H17FO4", "space_group": "P-1", "property": "orbital make-up of the electronic states", "method": {"name": "r²SCAN+rVV10, with Löwdin's projections of the states", "program": "our DFT code", "known_error": "In our tests on 61 crystals, our DFT code and VASP agreed within 0.05 eV on a centre and 1 point on a share nine times in ten, but another choice of orbitals often changes a share by 10 to 60% of itself, and typically moves a centre by 0.1 eV, or by 0.3 for an early metal's d and 0.7 for a metal's p."}, "notes": ["Our DFT code projects the states on free atoms' orbitals, made orthogonal by Löwdin's method, and our own script averages over energy, so counts and shares are approximate.", "A shell's centre is the mean energy of the middle 80% of its filled states, over all its element's atoms, and its marks are the means around their 10% and 90% points. Its count includes its share of the bonds, so a formally empty shell has one too.", "What a shell has below the lowest energy that is counted, as in the 2s bands of N, O and F, is left out, so its count can be short.", "Energies are from the valence-band top, and states are counted down to −12 eV. A shell may have gaps between its marks, so its centre is a mean and needn't be a level. Weight in a distant band can pull a mark far out, and the centre too.", "The shares of the highest filled and the lowest empty state are means over any states that are degenerate with them. Those within 0.3 eV can differ, since a flatter band nearby can outweigh that state.", "The rest of the states lies in shells that aren't named, such as most elements' outer s, or in no orbital, as between the atoms."], "caution": "The crystal's structure or ground state is in some doubt; see the notes after the results.", "structure": {"cell": {"a": 8.383, "b": 8.685, "c": 10.016, "alpha": 87.84, "beta": 72.46, "gamma": 86.06}, "sites": [["C", "2i", 0.0367, 0.2888, 0.4207], ["C", "2i", 0.0507, 0.1727, 0.0641], ["C", "2i", 0.0533, 0.4214, 0.3355], ["C", "2i", 0.0562, 0.0623, 0.165], ["C", "2i", 0.0667, 0.406, 0.8267], ["C", "2i", 0.0864, 0.5328, 0.724], ["C", "2i", 0.1571, 0.2392, 0.4843], ["C", "2i", 0.1894, 0.3701, 0.8867], ["C", "2i", 0.1907, 0.2573, 0.9948], ["C", "2i", 0.1969, 0.5044, 0.314], ["C", "2i", 0.208, 0.0286, 0.1977], ["C", "2i", 0.2372, 0.9671, 0.7631], ["C", "2i", 0.2977, 0.3234, 0.4582], ["C", "2i", 0.3212, 0.4553, 0.3741], ["C", "2i", 0.3375, 0.2282, 0.0354], ["C", "2i", 0.3472, 0.112, 0.1332], ["C", "2i", 0.3504, 0.8824, 0.3371], ["C", "2i", 0.3928, 0.6937, 0.9734], ["H", "2i", 0.0468, 0.6558, 0.1451], ["H", "2i", 0.0651, 0.8014, 0.9611], ["H", "2i", 0.0742, 0.7751, 0.5627], ["H", "2i", 0.1398, 0.1397, 0.5543], ["H", "2i", 0.211, 0.6112, 0.2535], ["H", "2i", 0.2514, 0.9858, 0.8662], ["H", "2i", 0.2625, 0.8453, 0.7353], ["H", "2i", 0.3006, 0.4351, 0.8477], ["H", "2i", 0.3222, 0.0388, 0.686], ["H", "2i", 0.3188, 0.793, 0.4181], ["H", "2i", 0.3174, 0.5979, 0.0213], ["H", "2i", 0.3206, 0.8035, 1.0031], ["H", "2i", 0.3849, 0.9847, 0.38], ["H", "2i", 0.4328, 0.5179, 0.3601], ["H", "2i", 0.4546, 0.8392, 0.2491], ["H", "2i", 0.4613, 0.0883, 0.1609], ["H", "2i", 0.4315, 0.682, 0.8596], ["O", "2i", 0.074, 0.0194, 0.7593], ["O", "2i", 0.2033, 0.9165, 0.2952], ["O", "2i", 0.2152, 0.6051, 0.6876], ["O", "2i", 0.4669, 0.3181, 0.9741], ["F", "2i", 0.4166, 0.2756, 0.5189]], "relaxed_in": "r²SCAN+rVV10", "starting_structure": "a measured one from the Crystallography Open Database"}, "values": {"filled_shells": {"C 2p": {"electrons_per_atom": 2.7, "centre_eV": -5.7, "lower_mark_eV": -9.8, "upper_mark_eV": -1.7}, "H 1s": {"electrons_per_atom": 0.7, "centre_eV": -6.21, "lower_mark_eV": -9.9, "upper_mark_eV": -3.5}, "O 2p": {"electrons_per_atom": 4.3, "centre_eV": -4.78, "lower_mark_eV": -8.6, "upper_mark_eV": -1.1}, "F 2p": {"electrons_per_atom": 5.2, "centre_eV": -6.65, "lower_mark_eV": -9.8, "upper_mark_eV": -3.9}}, "shares_within_0.3_eV_of_the_valence_band_top_percent": {"C 2p": 64, "O 2p": 31, "H 1s": 3, "the rest": 1}, "shares_within_0.3_eV_of_the_conduction_band_bottom_percent": {"C 2p": 78, "O 2p": 17, "H 1s": 1, "F 2p": 1, "the rest": 3}, "shares_of_the_highest_filled_state_percent": {"C 2p": 63, "O 2p": 32, "H 1s": 3, "the rest": 1}, "shares_of_the_lowest_empty_state_percent": {"C 2p": 77, "O 2p": 18, "H 1s": 1, "F 2p": 1, "the rest": 3}}, "ground_state": {"method": "r²SCAN+rVV10", "program": "our DFT code", "energy_above_hull_meV_per_atom": 249, "magnetic_order": "none"}, "notes_on_the_results": {"notes": ["The remaining notes are on the crystal's structure and ground state.", "Its volume ends 5% smaller than in the measured structure from which it began. The calculation leaves out thermal and zero-point expansion.", "In our tests on crystals of molecules, so narrow a gap in r²SCAN+rVV10 was typically 25 to 40% narrower than HSE06's, which may itself be too narrow."]}, "run_times": {"this_property": ["Our DFT code, r²SCAN+rVV10 single point with density of states (80 atoms, 36 k-points, 294-point k-mesh for the density of states): 7.3 min on 16 vCPUs (Intel Xeon)."]}}